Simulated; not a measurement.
{"stack_from_the_bottom_up": "RuAl(110) | about 10 Å of melt-quenched Ta3SiN2 | RuAl(110)", "subject": "The electrical resistance and the adhesion of a thin melt-quenched film between two conductors, as at the floor of a via in a chip's wiring.", "series": ["Conductors on both sides of about 10 Å of melt-quenched Ta3SiN2 (what changes is the conductor)", "Liners between two crystals of RuAl(110) (what changes is the liner, which is one sheet, a film of about 1 nm, or a few such films)"], "method": {"structure": "Plane-wave PAW r²SCAN in our DFT code, at 0 K, with a smooth cutoff centred on 510 eV and no spin–orbit coupling. The slab has 174 atoms and 76 Å², with vacuum beyond it and a dipole correction. Its crystals share one plane lattice, at which each bulk was relaxed along the normal. Each lead's outer planes keep that bulk's spacing, and the upper ones move as one block. The rest was relaxed with 12 k-points in the plane and 0.2 eV of Gaussian smearing, without spin.", "search": "The film's atoms were placed at random and heated to 4750 K between frozen leads, at a chosen density, on the learned potential PET-MAD-XS. It was cooled at once or within up to 7 ps (with every mass set to 40 u), and then briefly warmed to 700 K with the leads and its thickness free. Of 45 such quenches, PET-MAD picked the lowest that kept both leads whole and were nowhere much ordered, or else the least ordered. r²SCAN relaxed 3, which can order one further, and its lowest is given. So they're small samples of a very fast quench, chosen against order, and neither the film's lowest form nor a deposited film.", "resistance": "Landauer transmission at zero bias between two semi-infinite perfect crystals, from plane-wave PAW DFT in our DFT code, in r²SCAN, PBEsol and LAK (the meta-GGA of Lebeda, Aschebrock and Kümmel), all on one structure. The junction's potential comes from a slab of 294 atoms, with about 15 Å or more of each crystal, k-points that span 38 Å or more, a Gaussian smearing of 0.1 eV and no search for lower electronic states. Each crystal's potential comes from a bulk run of its own. The plane waves fade out smoothly around 510 eV in r²SCAN, 480 eV in PBEsol and 570 eV in LAK. The conductance per area, G, is averaged over the electrons' energies at 300 K, with the atoms at rest, and is summed over 74 inequivalent k-points in r²SCAN, on a fixed mesh of 12×12. With G₁ and G₂ the perfect crystals' ballistic conductances, the specific resistance is 1/G − (1/G₁ + 1/G₂)/2, a formula that takes the arriving electrons' directions to be randomised. 1 fΩ m² is 10⁻¹⁵ Ω m².", "adhesion": "The stack is parted at the weakest rigid cut that was found, which may run through the film, along one of its faces or just inside a lead. The rigid work of separation leaves each half's atoms as they were. The potentials ranked 66 partings, and r²SCAN their best 3. The relaxed work is the same cut's, and is lowered by any energy that the quenched film frees by rearranging, so that cut or another may relax to much less. The whole film is also parted rigidly from each lead, which strips off any of its light atoms that have bonded to that lead, and can leave one with no neighbour. Each half keeps the stack's plane lattice, and for the relaxed work was shaken and relaxed by r²SCAN, with no search for reconstructions. The energies are single points with 22 k-points and 0.15 eV of smearing, extrapolated to none, each with a search for lower electronic states, which tries other magnetic orders in r²SCAN only. PBEsol and RPBE use r²SCAN's structures, scaled evenly to their own mean volume of the two leads."}, "checks_and_errors": {"resistance": "This method missed its lab check. On sharp joins of 27 pairs of elemental metals, the main method differed from the resistances measured in cold, mostly sputtered multilayers by a factor of 1.8 on average, with 16 too high, and several off by over threefold. A magnet counted by a quarter of the sum of its two spins' resistances. Without the 4 pairs that mix most in those samples the mean factor was 1.6. Where two pairs' measurements differ by over 75%, it ordered them rightly 83% of the time. Through a layer of h-BN it was many orders of magnitude under the one measurement, whose transferred sheet may not have been in clean contact. We found no usable measurement for a conducting liner, a residue or a compound's join. As a second code, SIESTA with TBtrans repeated 88 of our smaller junctions in PBEsol, on the same structures and by the same formula. Of those, 53 had a liner or residue, and 81 were drawn at random. It gave no result on 2 more. It hadn't finished 2 more. Our DFT code's whole resistance differed from SIESTA's by a median 1.9%, and by at most 17%.", "adhesion": "Works of adhesion missed our lab check, on 12 similar pairs, nearly all with Cu. Clean cells at 0 K differed from the measurements, most of which were made hot, by 99% of their size on average (10 too high).", "our_tests_of_these_stacks": "In 12 stacks without a quenched film, longer leads with refined k-points moved the resistance by under 4%, but by 9% through graphene, and in eight denser k-points moved the work by under 1%. The other samples show how much the arrangement matters. No wider repeat or slower quench was tried.", "limits": "Each sample is one small periodic patch, whose atoms are at rest. Semilocal functionals can make an oxide or a nitride conduct too well."}, "layers_in_r²SCAN": {"lower RuAl": {"crystal": "CsCl type", "surface_cells": 6, "principal_strains_in_the_plane_percent": [0.0, 0.0], "strain_along_the_normal_percent": 0.0}, "Ta3SiN2": {"atoms": {"Ta": 27, "Si": 9, "N": 18}, "atoms_per_nm2": 71.5, "range_of_their_heights_A": 8.58}, "upper RuAl": {"crystal": "CsCl type", "surface_cells": 6, "principal_strains_in_the_plane_percent": [0.0, 0.0], "strain_along_the_normal_percent": 0.0, "least_angle_between_its_closest_rows_and_those_of_the_crystal_below_deg": 0}}, "resistance": {"by_method": {"r²SCAN": {"specific_resistance_fOhm_m2": 4.16, "conductance_per_fOhm_m2": 0.2041, "perfect_crystal's_ballistic_conductance_per_fOhm_m2": 1.36, "percent_of_channels_reflected": 85.0, "change_in_the_resistance_on_every_other_k_point_percent": 1.1}, "PBEsol": {"specific_resistance_fOhm_m2": 3.95, "conductance_per_fOhm_m2": 0.2135, "perfect_crystal's_ballistic_conductance_per_fOhm_m2": 1.36, "percent_of_channels_reflected": 84.4, "change_in_the_resistance_on_every_other_k_point_percent": 0.8}, "LAK": {"specific_resistance_fOhm_m2": 4.33, "conductance_per_fOhm_m2": 0.1973, "perfect_crystal's_ballistic_conductance_per_fOhm_m2": 1.36, "percent_of_channels_reflected": 85.4, "change_in_the_resistance_on_every_other_k_point_percent": 1.0}}, "range_across_methods_as_percent_of_their_mean": 9.1, "what_it_adds_to_a_via_of_10_by_10_nm_in_r²SCAN_ohm": 41.6}, "adhesion": {"the weakest cut": {"rigid_work_of_separation_J_m2": {"r²SCAN": 4.35, "PBEsol": 4.51, "RPBE": 3.64}, "relaxed_work_of_separation_J_m2": {"r²SCAN": 4.27, "PBEsol": 4.45, "RPBE": 3.57}, "where": "The cut leaves the film whole, and tears 6 Al + 6 Ru from the lower lead.", "work_functions_of_the_relaxed_faces_in_r²SCAN_eV": {"lower half": 4.77, "upper half": 4.56}}, "lower RuAl | Ta3SiN2": {"rigid_work_of_parting_the_whole_film_from_that_lead_J_m2": {"r²SCAN": 4.54, "PBEsol": 4.72, "RPBE": 3.88}}, "Ta3SiN2 | upper RuAl": {"rigid_work_of_parting_the_whole_film_from_that_lead_J_m2": {"r²SCAN": 4.47, "PBEsol": 4.7, "RPBE": 3.82}}}, "other_samples": [{"r²SCAN_energy_over_the_given_form_J_m2": 0.293, "r²SCAN_specific_resistance_fOhm_m2": 4.42, "r²SCAN_rigid_work_of_separation_J_m2": 4.25, "r²SCAN_relaxed_work_of_separation_J_m2": 2.51, "notes": ["The film is disordered, apart from any layering.", "The cut leaves 19 Ta + 14 N + 7 Si of the film below it and 8 Ta + 4 N + 2 Si above.", "As the halves relaxed, 19 of the film's 54 atoms moved by over 0.5 Å, and the furthest went 1.1 Å."]}, {"r²SCAN_energy_over_the_given_form_J_m2": 0.617, "r²SCAN_specific_resistance_fOhm_m2": 4.13, "r²SCAN_rigid_work_of_separation_J_m2": 4.33, "r²SCAN_relaxed_work_of_separation_J_m2": 2.42, "notes": ["The film is disordered, apart from any layering.", "The cut leaves 19 Ta + 13 N + 8 Si of the film below it and 8 Ta + 5 N + 1 Si above.", "As the halves relaxed, 18 of the film's 54 atoms moved by over 0.5 Å, and the furthest went 1.5 Å."]}], "with_copper_for_comparison": {"Cu(111) | about 10 Å of melt-quenched Ta3SiN2 | Cu(111)": {"specific_resistance_fOhm_m2": {"r²SCAN": 2.6, "PBEsol": 2.48, "LAK": 2.68}, "rigid_work_of_separation_J_m2": {"r²SCAN": 2.78, "PBEsol": 2.98, "RPBE": 2.13}, "notes": ["The cut parts the whole film cleanly from the lower lead."]}}, "bonds_and_charges_in_r²SCAN": {"Ta3SiN2": {"its_atoms": {"Ta": {"atoms": 27, "mean_bader_charge_e": 1.43, "mean_hirshfeld_moment_muB": 0.0}, "Si": {"atoms": 9, "mean_bader_charge_e": -0.44, "mean_hirshfeld_moment_muB": 0.0}, "N": {"atoms": 18, "mean_bader_charge_e": -1.72, "mean_hirshfeld_moment_muB": 0.0}}, "their_neighbours": {"N-N": {"shortest_A": 2.52}, "N-Al": {"shortest_A": 2.25, "within_2.3_A": {"for_each_atom": 0.1, "mean_A": 2.25}}, "N-Si": {"shortest_A": 1.77, "within_2.18_A": {"for_each_atom": 0.1, "mean_A": 1.79}}, "N-Ru": {"shortest_A": 2.17, "within_2.59_A": {"for_each_atom": 0.1, "mean_A": 2.17}}, "N-Ta": {"shortest_A": 2.0, "within_2.59_A": {"for_each_atom": 4.4, "mean_A": 2.16}}, "Si-N": {"shortest_A": 1.77, "within_2.18_A": {"for_each_atom": 0.2, "mean_A": 1.79}}, "Si-Al": {"shortest_A": 2.45, "within_2.78_A": {"for_each_atom": 0.4, "mean_A": 2.61}}, "Si-Si": {"shortest_A": 2.43, "within_2.66_A": {"for_each_atom": 0.4, "mean_A": 2.46}}, "Si-Ru": {"shortest_A": 2.31, "within_3.07_A": {"for_each_atom": 1.3, "mean_A": 2.41}}, "Si-Ta": {"shortest_A": 2.49, "within_3.07_A": {"for_each_atom": 5.2, "mean_A": 2.76}}, "Ta-N": {"shortest_A": 2.0, "within_2.59_A": {"for_each_atom": 3.0, "mean_A": 2.16}}, "Ta-Al": {"shortest_A": 2.83, "within_3.19_A": {"for_each_atom": 0.5, "mean_A": 3.01}}, "Ta-Si": {"shortest_A": 2.49, "within_3.07_A": {"for_each_atom": 1.7, "mean_A": 2.76}}, "Ta-Ru": {"shortest_A": 2.51, "within_3.48_A": {"for_each_atom": 0.7, "mean_A": 2.77}}, "Ta-Ta": {"shortest_A": 2.8, "within_3.48_A": {"for_each_atom": 6.8, "mean_A": 3.11}}}, "the_leads'_atoms_that_it_touches_beyond_that_range": {"Al": {"atoms": 10, "mean_bader_charge_e": 1.98, "mean_hirshfeld_moment_muB": 0.0}, "Ru": {"atoms": 12, "mean_bader_charge_e": -1.97, "mean_hirshfeld_moment_muB": 0.01}}}, "the leads' deeper relaxed planes": {"lower RuAl": {"Al": {"atoms": 12, "mean_bader_charge_e": 2.1, "mean_hirshfeld_moment_muB": 0.0}, "Ru": {"atoms": 12, "mean_bader_charge_e": -2.23, "mean_hirshfeld_moment_muB": -0.01}}, "upper RuAl": {"Ru": {"atoms": 12, "mean_bader_charge_e": -2.28, "mean_hirshfeld_moment_muB": -0.01}, "Al": {"atoms": 12, "mean_bader_charge_e": 2.1, "mean_hirshfeld_moment_muB": 0.0}}}, "net_bader_charge_e_per_nm2": {"lower RuAl": -2.5, "Ta3SiN2": 4.9, "upper RuAl": -2.4}}, "notes": ["The film is disordered, apart from any layering: in its most ordered slice of 16 heavy atoms, the strongest Bragg peak off the normal has 0.81 of a lattice's amplitude, against 0.70 for random places.", "Of its 18 N atoms, the lower lead bonds to 1 and the upper to 1.", "As the halves relaxed, none of the film's 54 atoms moved by over 0.5 Å, and the furthest went 0.2 Å.", "r²SCAN found moments of up to 0.4 μB in the stack, 0.3 μB in the lower half, 0.3 μB in the upper half, 0.3 μB in the rigid lower half and 0.3 μB in the rigid upper half, counting the slab's far faces. The other methods' single points lost them, so those moments may be an artefact of r²SCAN."], "structure": {"about": "The relaxed slab. Its first 24 atoms and its next 24 are perfect crystal, which the lower and the upper lead continue.", "cell_A": [[8.9491, 0.0, 0.0], [2.983, 8.4373, 0.0], [0.0, 0.0, 43.0]], "atoms_A": [["Al", 4.475, 2.109, 8.609], ["Al", 4.475, 6.328, 8.609], ["Al", 1.492, 2.109, 8.609], ["Al", 10.441, 6.328, 8.609], ["Al", 7.458, 2.109, 8.609], ["Al", 7.458, 6.328, 8.609], ["Ru", 2.983, 0.0, 8.609], ["Ru", 2.983, 4.219, 8.609], ["Ru", 0.0, 0.0, 8.609], ["Ru", 8.949, 4.219, 8.609], ["Ru", 5.966, 0.0, 8.609], ["Ru", 5.966, 4.219, 8.609], ["Al", 4.475, 0.0, 6.5], ["Al", 4.475, 4.219, 6.5], ["Al", 1.492, 0.0, 6.5], ["Al", 1.492, 4.219, 6.5], ["Al", 7.458, 0.0, 6.5], ["Al", 7.458, 4.219, 6.5], ["Ru", 5.966, 6.328, 6.5], ["Ru", 2.983, 2.109, 6.5], ["Ru", 2.983, 6.328, 6.5], ["Ru", 8.949, 2.109, 6.5], ["Ru", 8.949, 6.328, 6.5], ["Ru", 5.966, 2.109, 6.5], ["Ru", 9.529, 5.655, 33.481], ["Ru", 6.546, 1.437, 33.481], ["Ru", 6.546, 5.655, 33.481], ["Ru", 3.563, 1.437, 33.481], ["Ru", 3.563, 5.655, 33.481], ["Ru", 0.58, 1.437, 33.481], ["Al", 11.02, 7.765, 33.481], ["Al", 8.037, 3.546, 33.481], ["Al", 8.037, 7.765, 33.481], ["Al", 5.054, 3.546, 33.481], ["Al", 5.054, 7.765, 33.481], ["Al", 2.071, 3.546, 33.481], ["Ru", 9.529, 7.765, 35.591], ["Ru", 6.546, 3.546, 35.591], ["Ru", 6.546, 7.765, 35.591], ["Ru", 3.563, 3.546, 35.591], ["Ru", 3.563, 7.765, 35.591], ["Ru", 9.529, 3.546, 35.591], ["Al", 8.037, 1.437, 35.591], ["Al", 8.037, 5.655, 35.591], ["Al", 5.054, 1.437, 35.591], ["Al", 5.054, 5.655, 35.591], ["Al", 2.071, 1.437, 35.591], ["Al", 2.071, 5.655, 35.591], ["Al", 4.425, 8.424, 14.92], ["Al", 1.541, 4.168, 14.907], ["Al", 7.443, 0.003, 14.884], ["Al", 7.405, 4.235, 14.979], ["Al", 7.552, 8.376, 14.809], ["Al", 4.471, 4.227, 14.788], ["Ru", 2.986, 6.317, 14.947], ["Ru", 8.97, 2.102, 15.106], ["Ru", 9.013, 6.274, 15.025], ["Ru", 5.94, 2.094, 14.981], ["Ru", 5.959, 6.409, 15.028], ["Ru", 3.019, 1.999, 15.148], ["Al", 4.496, 6.335, 12.774], ["Al", 1.492, 2.111, 12.842], ["Al", 10.431, 6.314, 12.78], ["Al", 7.473, 2.112, 12.832], ["Al", 7.477, 6.333, 12.805], ["Al", 4.472, 2.107, 12.794], ["Ru", 2.978, 4.206, 12.816], ["Ru", 0.006, 0.01, 12.846], ["Ru", 8.942, 4.201, 12.872], ["Ru", 5.991, -0.008, 12.798], ["Ru", 5.991, 4.236, 12.831], ["Ru", 2.982, 0.016, 12.829], ["Al", 4.486, 4.221, 10.714], ["Al", 1.493, -0.001, 10.714], ["Al", 10.425, 4.218, 10.721], ["Al", 7.473, -0.001, 10.704], ["Al", 7.469, 4.218, 10.717], ["Al", 4.471, 0.007, 10.71], ["Ru", 2.979, 2.118, 10.703], ["Ru", 2.984, 6.325, 10.7], ["Ru", 8.954, 2.109, 10.711], ["Ru", 8.949, 6.327, 10.698], ["Ru", 5.975, 2.113, 10.709], ["Ru", 5.975, 6.332, 10.7], ["Ru", 3.543, 7.742, 27.033], ["Ru", 9.503, 3.532, 27.051], ["Ru", 9.568, 7.899, 26.766], ["Ru", 6.516, 3.525, 27.062], ["Ru", 6.594, 7.857, 26.932], ["Ru", 3.535, 3.497, 26.798], ["Al", 2.001, 1.467, 27.276], ["Al", 2.031, 5.681, 27.21], ["Al", 8.081, 1.439, 27.4], ["Al", 8.039, 5.709, 27.129], ["Al", 4.974, 1.496, 27.433], ["Al", 5.073, 5.648, 27.284], ["Ru", 0.592, 1.42, 29.335], ["Ru", 9.512, 5.672, 29.201], ["Ru", 6.54, 1.441, 29.331], ["Ru", 6.569, 5.656, 29.242], ["Ru", 3.512, 1.441, 29.307], ["Ru", 3.547, 5.656, 29.243], ["Al", 2.082, 3.568, 29.235], ["Al", 11.003, 7.757, 29.259], ["Al", 8.035, 3.555, 29.284], ["Al", 8.044, 7.769, 29.237], ["Al", 5.017, 3.561, 29.267], ["Al", 5.062, 7.742, 29.23], ["Ru", 9.53, 3.553, 31.37], ["Ru", 9.522, 7.762, 31.372], ["Ru", 6.539, 3.548, 31.385], ["Ru", 6.541, 7.757, 31.366], ["Ru", 3.555, 3.555, 31.38], ["Ru", 3.562, 7.747, 31.378], ["Al", 2.055, 5.655, 31.366], ["Al", 8.038, 1.436, 31.418], ["Al", 8.044, 5.656, 31.377], ["Al", 5.035, 1.438, 31.404], ["Al", 5.056, 5.651, 31.37], ["Al", 2.07, 1.435, 31.425], ["Ta", 6.049, 7.247, 19.583], ["Ta", 11.443, 7.892, 21.451], ["Ta", 8.177, 5.168, 20.574], ["Ta", 7.467, 6.303, 17.137], ["Ta", 9.664, 7.249, 18.952], ["Ta", 3.12, 0.435, 17.277], ["Si", 6.38, 1.58, 25.43], ["Si", 1.064, 1.72, 22.489], ["Ta", 4.431, 6.155, 17.035], ["N", 2.058, 3.217, 22.654], ["Ta", 8.259, 2.153, 20.14], ["N", 7.272, 4.262, 17.224], ["Ta", 5.412, 1.316, 19.315], ["Ta", 5.363, 4.828, 21.704], ["N", 7.323, 0.807, 18.569], ["Ta", 8.256, 8.028, 21.64], ["N", 9.75, 6.66, 20.926], ["Ta", 0.317, 0.024, 18.264], ["N", 6.693, 6.575, 21.368], ["N", 10.853, 8.33, 23.476], ["N", 7.596, 3.647, 21.776], ["N", 3.494, 4.655, 24.965], ["Si", 5.031, 7.47, 25.279], ["N", 6.787, 0.996, 21.124], ["N", 4.812, 3.144, 20.231], ["Ta", 7.196, 1.972, 22.953], ["Ta", 5.965, 4.225, 18.862], ["Ta", 5.387, 3.954, 24.673], ["N", 6.091, 5.548, 23.587], ["N", 9.905, 4.008, 19.974], ["Si", 1.43, 2.301, 17.044], ["Si", 8.048, 3.335, 25.233], ["N", 9.949, 5.623, 23.753], ["Ta", 1.702, 3.74, 24.695], ["Si", 4.606, 2.576, 16.913], ["N", 7.737, 7.997, 18.284], ["N", 4.127, 0.455, 23.107], ["Ta", 2.899, 3.524, 19.205], ["Ta", 7.312, 2.243, 17.109], ["Si", 3.603, 6.173, 19.62], ["Si", 1.775, 0.991, 20.226], ["Ta", 2.821, 6.475, 24.24], ["N", 5.151, 3.058, 22.895], ["Ta", 9.071, 7.654, 24.32], ["N", 4.309, 4.183, 17.596], ["Ta", 5.366, 7.593, 22.751], ["Ta", 2.032, 5.017, 21.594], ["Ta", 8.051, 4.973, 23.361], ["N", 3.695, 6.173, 22.41], ["Ta", 3.711, 2.224, 21.767], ["Ta", 9.22, 0.911, 24.794], ["Ta", 3.522, 1.085, 24.924], ["Ta", 9.19, 4.291, 18.042], ["Si", 10.57, 6.217, 16.851]]}, "run_times": ["r²SCAN relaxation of a bulk crystal, in our DFT code (2 atoms): 8 s on 16 vCPUs (AMD EPYC).", "r²SCAN relaxation of the bulk crystals on their common plane lattice, in our DFT code (2 atoms): 16 s on 16 vCPUs (AMD EPYC).", "melting and quenching of the film with the learned potentials PET-MAD-XS and PET-MAD (174 atoms): 1,775 s on 16 vCPUs (AMD EPYC).", "r²SCAN relaxation of the stack, in our DFT code, 3 runs (174 atoms): 813 to 1,458 s each on 32 vCPUs (Intel Xeon).", "r²SCAN single point, in our DFT code, in which at least one calculation stopped for want of memory, 2 runs: 1,936 to 6,523 s each on 32 vCPUs (AMD EPYC 9755, Intel Xeon).", "r²SCAN single point, in our DFT code, 12 runs (100 to 174 atoms): 139 to 296 s each on one H100.", "r²SCAN single point, in our DFT code, 4 runs (114 to 174 atoms): 3,033 to 9,077 s each on 32 vCPUs (AMD EPYC, Intel Xeon).", "search for the weakest rigid cut with the learned potentials PET-MAD-XS and PET-MAD, 3 runs (174 atoms): 69 to 183 s each on 16 vCPUs (AMD EPYC, Intel Xeon).", "r²SCAN single point, in our DFT code, 13 runs (48 to 74 atoms): 902 to 5,860 s each on 16 vCPUs (AMD EPYC, Intel Xeon).", "r²SCAN relaxation of one of the parted halves, in our DFT code, 5 runs (48 to 100 atoms): 91 to 838 s each on 16 vCPUs (AMD EPYC, Intel Xeon).", "PBEsol relaxation of a bulk crystal, in our DFT code (2 atoms): 12 s on 16 vCPUs (AMD EPYC).", "PBEsol single point, in our DFT code, 4 runs (48 to 60 atoms): 469 to 857 s each on 16 vCPUs (Intel Xeon).", "RPBE relaxation of a bulk crystal, in our DFT code (2 atoms): 10 s on 16 vCPUs (AMD EPYC).", "RPBE single point, in our DFT code, 4 runs (48 to 60 atoms): 394 to 2,107 s each on 16 vCPUs (AMD EPYC, Intel Xeon).", "r²SCAN relaxation of one of the parted halves, in our DFT code (126 atoms): 31 s on one H100.", "PBEsol single point, in our DFT code, 4 runs (114 to 174 atoms): 30 to 47 s each on one H100.", "RPBE single point, in our DFT code, 4 runs (114 to 174 atoms): 35 to 61 s each on one H100.", "PBEsol single point, in our DFT code (114 atoms): 1,274 s on 32 vCPUs (Intel Xeon).", "RPBE single point, in our DFT code (114 atoms): 1,434 s on 32 vCPUs (Intel Xeon).", "r²SCAN transmission in our DFT code, 3 runs (294 atoms): 153 to 180 s each on one H100.", "PBEsol transmission in our DFT code (294 atoms): 127 s on one H100.", "LAK transmission in our DFT code (294 atoms): 168 s on one H100.", "r²SCAN single point, in our DFT code, in which at least one calculation stopped for want of memory, 4 runs: 596 to 1,289 s each on 16 vCPUs (AMD EPYC, Intel Xeon)."]}